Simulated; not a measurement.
{"formula": "C24H30N6O6S4", "space_group": "P-1", "property": "relaxed structure and formation energy", "method": {"name": "r²SCAN+rVV10", "program": "dft", "known_error": "On molecular and organic crystals with hydrogen in our tests, none with a Hubbard U, it put 14 formation energies 0.1 eV per atom below their measured enthalpies, and made volumes 5% too small, on average. Its competing phases and elements may have used any of our builds. Put on one zero, their energies agreed within 0.13 meV per atom in nine of ten, but about one magnetic run in fifty ended in another state."}, "notes": ["The hull is built from a list of measured and predicted phases of these elements, in the same method. Most of those were relaxed by a learned potential and then loosely by DFT, which in a few left the potential's cell as it was.", "The formation energy leaves out zero-point energy, which matters with so much hydrogen, and in our tests those of compounds rich in N–H bonds lay 0.06 to 0.19 eV per atom below their measured enthalpies.", "The cohesive energy is relative to free atoms, and not to free molecules.", "An organic compound can lie far above the hull and still keep, since its bonds change only over high barriers.", "The groups are judged by their atoms' distances, and leave out bonds to metals.", "A label such as C1 counts that element's sites, in the structure's order.", "The formation energy is relative to graphite, H₂ molecules, O₂ molecules, N₂ molecules and orthorhombic S₈.", "Our list of phases has no other structure of this formula, so none was compared.", "In a crystal of molecules, the gap in r²SCAN+rVV10 was typically 35 to 45% narrower than by G₀W₀ in our tests."], "structure": {"cell": {"a": 6.058, "b": 7.22, "c": 15.892, "alpha": 96.37, "beta": 92.34, "gamma": 94.37}, "sites": [["C", "2i", 0.0026, 0.4899, 0.4544], ["C", "2i", 0.0371, 0.2532, 0.086], ["C", "2i", 0.1133, 0.4223, 0.316], ["C", "2i", 0.0921, 0.519, 0.7001], ["C", "2i", 0.1679, 0.4283, 0.4036], ["C", "2i", 0.2325, 0.0357, 0.7322], ["C", "2i", 0.2808, 0.9594, 0.6517], ["C", "2i", 0.35, 0.8895, 0.3292], ["C", "2i", 0.3944, 0.1507, 0.7813], ["C", "2i", 0.3955, 0.8129, 0.2486], ["C", "2i", 0.4675, 0.0711, 0.4699], ["C", "2i", 0.4886, -0.0032, 0.6198], ["H", "2i", 0.0313, 0.5351, 0.0838], ["H", "2i", 0.0904, 0.981, 0.091], ["H", "2i", 0.07, 0.0079, 0.7563], ["H", "2i", 0.1777, 0.5103, 0.7603], ["H", "2i", 0.1542, 0.8706, 0.6128], ["H", "2i", 0.2222, 0.3766, 0.2668], ["H", "2i", 0.1879, 0.8582, 0.3535], ["H", "2i", 0.2573, 0.9077, 0.9282], ["H", "2i", 0.276, 0.667, 0.9132], ["H", "2i", 0.2949, 0.4565, 0.0917], ["H", "2i", 0.2689, 0.7246, 0.2097], ["H", "2i", 0.3164, 0.1207, 0.0647], ["H", "2i", 0.3243, 0.39, 0.4288], ["H", "2i", 0.2919, 0.0927, 0.4762], ["H", "2i", 0.4374, 0.7951, 0.5098], ["O", "2i", 0.0954, 0.2299, 0.8895], ["O", "2i", 0.4181, 0.4504, 0.8885], ["O", "2i", 0.455, 0.1516, 0.9441], ["N", "2i", 0.1278, 0.4261, 0.0846], ["N", "2i", 0.1653, 0.1112, 0.0892], ["N", "2i", 0.182, 0.7775, 0.9128], ["S", "2i", 0.2193, 0.4557, 0.6082], ["S", "2i", 0.3369, 0.2523, 0.8835]], "relaxed_in": "r²SCAN+rVV10", "before_relaxation": {"source": "a measured one from the Crystallography Open Database", "space_group": "P-1", "cell": {"a": 6.149, "b": 7.272, "c": 16.269, "alpha": 96.93, "beta": 91.91, "gamma": 93.74}, "sites": [["C", "2i", 0.0004, 0.49, 0.4548], ["C", "2i", 0.035, 0.2568, 0.0851], ["C", "2i", 0.0997, 0.4236, 0.3174], ["C", "2i", 0.1014, 0.5185, 0.6951], ["C", "2i", 0.1622, 0.4283, 0.4025], ["C", "2i", 0.236, 0.0377, 0.7299], ["C", "2i", 0.2839, 0.9641, 0.6501], ["C", "2i", 0.3546, 0.89, 0.3309], ["C", "2i", 0.3947, 0.1486, 0.779], ["C", "2i", 0.3995, 0.8162, 0.251], ["C", "2i", 0.4671, 0.0693, 0.4702], ["C", "2i", 0.4876, 0, 0.6184], ["H", "2i", 0.0489, 0.5223, 0.0858], ["H", "2i", 0.0912, 0.9996, 0.0884], ["H", "2i", 0.0961, 0.0122, 0.7507], ["H", "2i", 0.1679, 0.513, 0.7482], ["H", "2i", 0.1754, 0.888, 0.6167], ["H", "2i", 0.1905, 0.3835, 0.2736], ["H", "2i", 0.2142, 0.865, 0.3514], ["H", "2i", 0.2444, 0.8788, 0.9156], ["H", "2i", 0.2601, 0.6704, 0.9151], ["H", "2i", 0.2724, 0.4433, 0.086], ["H", "2i", 0.2903, 0.7423, 0.217], ["H", "2i", 0.2983, 0.1264, 0.0875], ["H", "2i", 0.2993, 0.3933, 0.4217], ["H", "2i", 0.3098, 0.0883, 0.4746], ["H", "2i", 0.4506, 0.8095, 0.5134], ["O", "2i", 0.1004, 0.2283, 0.8867], ["O", "2i", 0.4219, 0.4394, 0.889], ["O", "2i", 0.4491, 0.1378, 0.9375], ["N", "2i", 0.1294, 0.4266, 0.0857], ["N", "2i", 0.1551, 0.1111, 0.0873], ["N", "2i", 0.1807, 0.7668, 0.9152], ["S", "2i", 0.2224, 0.456, 0.6032], ["S", "2i", 0.3378, 0.2454, 0.8809]]}}, "values": {"formation_energy_eV_per_atom": -0.266, "energy_above_hull_meV_per_atom": 154, "cohesive_energy_eV_per_atom": 4.74, "band_gap_eV": 2.9, "gap_is_direct": false, "least_direct_gap_eV": 2.92, "density_g_per_cm3": 1.51, "volume_Å3_per_atom": 9.83, "magnetic_order": "none", "covalent_groups_of_non_metals_per_formula_unit": {"C8H6S2": 1, "CH6N3": 2, "C14H12O6S2": 1}, "dimensions_of_bonding": 0, "is_polar": false, "nearest_neighbours_Å": {"H–N": 1.01, "C–H": 1.08, "C–N": 1.33, "C–C": 1.37, "O–S": 1.46, "C–S": 1.71}, "neighbours": {"C1 and C9": "2 C at 1.38 to 1.44 Å (121 to 129° apart) and 1 S at 1.73 to 1.77 Å", "C2": "3 N (2 at 1.33 and 1 at 1.34 Å)", "C3, C5, C6, C7, C8 and C10": "1 H at 1.08 to 1.09 Å and 2 C at 1.37 to 1.41 Å (C–C–C 113 to 121°)", "C4": "1 H at 1.08 Å, 1 C at 1.37 Å and 1 S at 1.71 Å (C–C–S 111°)", "C11": "2 H at 1.09 and 1.10 Å (108° apart) and 2 C at 1.50 and 1.54 Å (C–C–C 111°)", "C12": "3 C (1 at 1.39, 1 at 1.40 and 1 at 1.50 Å)", "H1, H2, H9 and H10": "1 N at 1.02 Å, facing 1 O at 1.82 to 1.93 Å (N–H···O 163 to 170°)", "H3, H4, H5, H6, H7, H11, H13, H14 and H15": "1 C at 1.08 to 1.10 Å", "H8 and H12": "1 N at 1.01 Å, facing 1 O at 2.04 to 2.15 Å (N–H···O 138 to 169°)", "O1, O2 and O3": "1 S at 1.46 to 1.47 Å", "N1, N2 and N3": "2 H at 1.01 to 1.02 Å (117 to 118° apart) and 1 C at 1.33 to 1.34 Å", "S1": "2 C at 1.71 and 1.73 Å (93° apart)", "S2": "3 O (1 at 1.46 and 2 at 1.47 Å) and 1 C at 1.77 Å"}, "lowest_mixture_of_other_formulas": [{"formula": "C", "share_of_atoms": 0.329}, {"formula": "(NH4)2CO3·H2O", "space_group": "Pnma", "share_of_atoms": 0.243, "formation_energy_eV_per_atom": -0.855, "structure_is_from": "OQMD"}, {"formula": "(NH4)2S", "space_group": "Fm-3m", "share_of_atoms": 0.236, "formation_energy_eV_per_atom": -0.377, "structure_is_from": "OQMD"}, {"formula": "(NH4)2S5", "space_group": "P2_1/c", "share_of_atoms": 0.107, "formation_energy_eV_per_atom": -0.3, "structure_is_from": "the Materials Project"}, {"formula": "H2O", "space_group": "R-3", "share_of_atoms": 0.086, "formation_energy_eV_per_atom": -1.067, "structure_is_from": "the Materials Project"}], "energy_above_that_mixture_meV_per_atom": 154}, "measured": ["Measured at 100 K: a = 6.149 Å, b = 7.272 Å, c = 16.269 Å, α = 96.93°, β = 91.91° and γ = 93.74° (Journal of the American Chemical Society, 2010; COD 4103282). The relaxed volume is 4.5% smaller. In the measured cell, the relaxed fractional coordinates put every atom but H within 0.14 Å of its measured place, and every H within 0.39 Å. A measured place of H is often rough, above all where it was found with X-rays, which hardly see H and put it too near the atom that it is bonded to."], "notes_on_the_results": {"notes": ["DFT reaches this structure both by itself and after a learned potential has taken the relaxation's first steps. No distortion of lower symmetry was looked for, except any that an order of spins or orbitals brings, so the crystal may be unstable against one.", "The strongest bonds, judged by their lengths, form separate C₁₄H₁₂O₆S₂, C₈H₆S₂ and CH₆N₃ groups, and the shortest contact between those is H–O at 1.82 Å. Between atoms other than H it is O–N at 2.83 Å.", "No moments survive from a start with parallel spins.", "The band gap is indirect, from Γ to the zone-boundary point k = (0.5, 0, −0.5). The least direct gap lies at the zone-boundary point k = (0.5, 0, −0.5). Here k is in the reciprocal axes of the conventional cell."]}, "run_times": {"relaxation_and_ground_state": ["The learned potential PET-MAD, first guess at the structure, which DFT may not use (70 atoms): 48 s on 4 vCPUs (Intel Xeon).", "r²SCAN+rVV10 single point, 2 runs (70 atoms, 16 k-points, spin-polarised): 32 to 40 s each on 16 vCPUs (Intel Xeon).", "r²SCAN+rVV10 relaxation, 4 runs (70 atoms): from 24 s (60 k-points, 2 steps) to 59 s (16 k-points, 14 steps) on 16 vCPUs, summing to 2.7 min.", "r²SCAN+rVV10 single point with band energies, 2 runs (70 atoms, 16 k-points): 32 s (bands at 61 k-points) and 32 s (bands at 30 k-points) on 16 vCPUs (Intel Xeon).", "Together these used 82 vCPU-minutes."]}}